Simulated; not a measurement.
{"formula": "Al4SiC4", "space_group": "P6_3mc", "property": "surface energy and band edges", "of": {"face": "(1 1 -2 0)", "termination": "Al4SiC4, with Al4SiC4 at 1.64 Å beneath it as cut"}, "method": {"name": "r²SCAN on a slab, with HSE06 for the band edges that are marked so", "program": "dft", "known_error": "In our tests on ten faces, ionisation energies were on average 0.4 eV off in HSE06 and 0.8 in r²SCAN, and up to 1.1 and 1.7 too low (MgO), and seven faces' affinities 0.3 and 0.4 eV off on average, and up to 0.9 and 1.2; the surface energy is untested."}, "notes": ["The band edges are the crystal's own, and leave out the face's states in the gap.", "The cut breaks 13.0 Al–C (1.92 to 2.15 Å) and 3.3 Si–C (1.98 Å) bonds per nm², for the two new faces together.", "The slab is bare and stoichiometric. A learned potential (PET-OMat) chose its cut and starting positions, from which r²SCAN relaxed it, with its middle held. A reconstruction may have been missed.", "The remaining notes are on the crystal's structure and ground state.", "The gap in r²SCAN is typically 20 to 30% too narrow, by our tests."], "caution": "The crystal's structure or ground state is in some doubt; see the notes after the results.", "values": {"surface_energy_J_per_m2": 1.97, "ionisation_energy_eV": 4.68, "electron_affinity_eV": 3.21, "ionisation_energy_hse06_eV": 5.0, "electron_affinity_hse06_eV": 3.07, "gap_at_face_eV": 1.29, "empty_surface_states_below_conduction_bottom_eV": 0.19, "tensile_surface_stress_averaged_over_directions_N_per_m": 1.2, "outer_atoms_move_out_from_slab_middle_A": {"Al": {"least": -0.26, "greatest": 0.14}, "Si": -0.37, "C": {"least": -0.26, "greatest": 0.24}}}, "structure": {"cell": {"a": 3.276, "c": 21.687}, "sites": [["Al", "2a", 0, 0, 0], ["Al", "2b", "1/3", "2/3", 0.0849], ["Al", "2b", "1/3", "2/3", 0.3035], ["Al", "2b", "1/3", "2/3", 0.8956], ["Si", "2a", 0, 0, 0.1858], ["C", "2a", 0, 0, 0.1], ["C", "2a", 0, 0, 0.3488], ["C", "2b", "1/3", "2/3", 0.2132], ["C", "2b", "1/3", "2/3", 0.9836]], "relaxed_in": "r²SCAN", "starting_structure": "a measured one from the Crystallography Open Database", "slab": {"atoms": 198, "thickness_A": 18.0, "surface_cell": {"a": 5.67, "b": 21.69, "gamma": 90.0}}}, "ground_state": {"method": "r²SCAN", "program": "dft", "energy_above_hull_meV_per_atom": 51, "magnetic_order": "none"}, "notes_on_the_results": {"notes": ["The remaining notes are on the crystal's structure and ground state.", "Learned potentials relaxed some other structures of this formula and put them higher, and DFT didn't calculate them, so one may still be lower."]}, "run_times": {"this_property": ["The learned potential PET-OMat, first guess at the structure, which DFT may not use (18 atoms): 10 s on 4 vCPUs (AMD EPYC).", "The learned potential PET-OMat, screening and relaxations of candidate slabs, 6 runs: from 12 s (at most 128 atoms) to 2.9 min (at most 128 atoms, 10 faces) on 16 vCPUs, summing to 9.8 min.", "r²SCAN single point, 5 runs: from 4 s (18 atoms, 98 k-points) to 27 s (18 atoms, 216 k-points) on 4 vCPUs (AMD EPYC), summing to 64 s.", "r²SCAN single point, 10 runs: from 28 s (18 atoms, 1,173 k-points) to 11 min (270 atoms, 3 k-points, cell with vacuum) on 16 vCPUs, summing to 24 min.", "r²SCAN relaxation in a fixed cell, 7 runs (cell with vacuum): from 2.5 min (72 atoms, 5 k-points, 8 steps) to 17 min (270 atoms, 2 k-points, 6 steps) on 16 vCPUs, summing to 57 min.", "r²SCAN single point with band energies, 3 runs (cell with vacuum): from 5.5 min (108 atoms, 51 k-points, bands at 16 k-points) to 23 min (270 atoms, 3 k-points, bands at 10 k-points) on 16 vCPUs (AMD EPYC), summing to 37 min.", "r²SCAN single point with band energies, 2 runs (18 atoms, bands at 1 k-point): 3 s (49 k-points) and 4 s (128 k-points) on 4 vCPUs (AMD EPYC).", "HSE06 single point, 3 runs: from 38 s (18 atoms, 128 k-points) to 12 min (72 atoms, 7 k-points, cell with vacuum) on 16 vCPUs, summing to 25 min.", "HSE06 single point (180 atoms, 2 k-points, cell with vacuum): 33 min on 32 vCPUs (AMD EPYC).", "Together these used 58 vCPU-hours.", "These runs were for 4 cuts of its faces together."]}}